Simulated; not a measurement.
{"formula": "Rh2CrSn", "space_group": "I4/mmm", "property": "band gap", "method": {"name": "HSE06, without phonons or spin–orbit coupling", "program": "dft", "known_error": "In our tests HSE06 closed several narrow gaps, of up to 0.3 eV, and an optical one of 0.75 eV. A zero can also be false where the real crystal has a lower symmetry."}, "notes": ["The remaining notes are on the crystal's structure and ground state.", "r²SCAN can give a metal moments that are too large, or that the real one lacks, and can choose the wrong order."], "structure": {"cell": {"a": 4.108, "c": 7.174}, "sites": [["Rh", "4d", 0, 0.5, 0.25], ["Cr", "2a", 0, 0, 0], ["Sn", "2b", 0, 0, 0.5]], "relaxed_in": "r²SCAN", "starting_structure": "a calculated one from the Materials Project"}, "values": {"band_gap_eV": 0.0}, "ground_state": {"method": "r²SCAN", "program": "dft", "energy_above_hull_meV_per_atom": 0, "band_gap_eV": 0.0, "band_gap_with_spin_orbit_eV": 0.0, "magnetic_order": "antiferromagnetic"}, "run_times": {"this_property": ["HSE06 single point with band energies (8 atoms, 128 k-points, bands at 7 k-points, spin-polarised): 3.6 min on 16 vCPUs (AMD EPYC).", "HSE06 single point (8 atoms, 128 k-points, spin-polarised): 64 s on 16 vCPUs (AMD EPYC).", "Together these used 75 vCPU-minutes."]}}